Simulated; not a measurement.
{"formula": "K2Li2CeSe4", "space_group": "C2/m", "property": "band gap under pressure", "method": {"name": "r²SCAN+rVV10, from cells of slightly less and more volume with the shape and atoms relaxed, at 0 K", "program": "dft", "known_error": "In our tests of r²SCAN on nine mostly stiff crystals without moments, the gap's dE/d ln V was on average 1.0 eV from the measured one and its dE/dP 7 meV per GPa, though a soft crystal's error per GPa can be many times that."}, "notes": ["The remaining notes are on the crystal's structure and ground state.", "r²SCAN leaves the 4f electron of trivalent Ce at the Fermi level, which can make an insulator a metal. A partly filled 4f shell has several states in r²SCAN, and a calculation can end in one that is up to 0.1 eV per atom above the lowest."], "caution": "The crystal's structure or ground state is in some doubt; see the notes after the results.", "structure": {"cell": {"a": 15.309, "b": 4.251, "c": 7.674, "beta": 110.43}, "sites": [["K", "4i", 0.1379, 0, 0.5627], ["Li", "4i", 0.3174, 0, 0.0097], ["Ce", "2a", 0, 0, 0], ["Se", "4i", 0.1977, 0, 0.1778], ["Se", "4i", 0.4839, 0, 0.2391]], "relaxed_in": "r²SCAN+rVV10", "starting_structure": "a calculated one from the Alexandria database"}, "values": {"gap_slope_with_pressure_meV_per_GPa": 50.7, "gap_slope_with_log_volume_eV": -1.58, "least_direct_gap_slope_with_log_volume_eV": -1.57, "hydrostatic_bulk_modulus_GPa": 31.1}, "ground_state": {"method": "r²SCAN+rVV10", "program": "dft", "energy_above_hull_meV_per_atom": 1, "band_gap_eV": 1.09, "magnetic_order": "none"}, "notes_on_the_results": {"notes": ["With 2% less and more volume (steps of 0.02 in ln V), and the shape and atoms relaxed, the pressure changes by +0.65 and −0.59 GPa, which is a bulk modulus of 31.1 GPa. Each 1% of volume changes a by 0.30%, b by 0.28% and c by 0.42%, and the angles too.", "The r²SCAN+rVV10 gap changes by +32 meV when squeezed and by −31 meV when stretched, so dE/d ln V is −1.58 eV and dE/dP is 50.7 meV per GPa.", "The gap stays direct, so the least direct gap has nearly the same slope.", "The remaining notes are on the crystal's structure and ground state.", "At its size, the gap in r²SCAN+rVV10 is typically 20 to 40% too narrow, by our tests, and can be under half the real one.", "Its Ce comes out tetravalent, with no moment, which is doubtful in a compound without N, O, F or Cl: in our tests Ce was trivalent in all 30 such compounds that had a gap and a measured structure, though most of their formulas ask for that. So the real crystal, if it exists, may have moments on Ce, and then a narrower gap or none, whatever the method's usual error."]}, "run_times": {"this_property": ["r²SCAN+rVV10 relaxation in a fixed cell, 7 runs (9 atoms, 160 k-points): from 11 s (3 steps) to 22 s (4 steps) on 16 vCPUs (Intel Xeon), summing to 2.0 min.", "r²SCAN+rVV10 single point with band energies, 3 runs (9 atoms, 48 k-points, bands at 44 k-points): 19 to 21 s each on 4 vCPUs (Intel Xeon), summing to 61 s.", "Together these used 36 vCPU-minutes."]}}